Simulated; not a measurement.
{"formula": "NbRu6Al5", "space_group": "Cmmm", "property": "electric field gradients and quadrupole couplings", "method": {"name": "r²SCAN", "program": "dft", "known_error": "In our tests on 74 crystals, 83 quadrupole couplings of various elements lay typically 10% from the measured ones, and within 25% four times in five, though small ones can be far off."}, "notes": ["The gradients are for atoms at rest. Vzz is the tensor's principal value of largest size. A coupling is the size of eQVzz/h, for the isotope's tabulated quadrupole moment Q (Stone, IAEA, INDC(NDS)-0833, 2021). A site's number counts its element's sites in the structure's order."], "caution": "Some of these results are doubtful; see the notes after them.", "values": {"sites": {"Nb": {"Vzz_1e21_V_per_m2": 0.27, "asymmetry": 0.88, "isotope": "93Nb", "quadrupole_coupling_size_MHz": 2.08, "highest_NQR_line_MHz": 0.324}, "Ru1": {"Vzz_1e21_V_per_m2": 1.99, "asymmetry": 0.18, "isotope": "101Ru", "quadrupole_coupling_size_MHz": 22.1, "highest_NQR_line_MHz": 6.58}, "Ru2": {"Vzz_1e21_V_per_m2": 1.33, "asymmetry": 0.91, "isotope": "101Ru", "quadrupole_coupling_size_MHz": 14.8, "highest_NQR_line_MHz": 3.96}, "Al1": {"Vzz_1e21_V_per_m2": -0.62, "asymmetry": 0.22, "Vzz_axis": "along c", "isotope": "27Al", "quadrupole_coupling_size_MHz": 2.2, "highest_NQR_line_MHz": 0.654}, "Al2": {"Vzz_1e21_V_per_m2": 0.3, "asymmetry": 0.45, "Vzz_axis": "along c", "isotope": "27Al", "quadrupole_coupling_size_MHz": 1.07, "highest_NQR_line_MHz": 0.308}, "Al3": {"Vzz_1e21_V_per_m2": -0.16, "asymmetry": 0.18, "Vzz_axis": "along b", "isotope": "27Al", "quadrupole_coupling_size_MHz": 0.555, "highest_NQR_line_MHz": 0.165}}}, "structure": {"cell": {"a": 4.268, "b": 12.743, "c": 6.047}, "sites": [["Nb", "2a", 0, 0, 0], ["Ru", "4l", 0, 0.5, 0.2563], ["Ru", "8n", 0, 0.169, 0.2526], ["Al", "2d", 0, 0, 0.5], ["Al", "4i", 0, 0.3334, 0], ["Al", "4j", 0, 0.3344, 0.5]], "relaxed_in": "r²SCAN", "starting_structure": "a guess, made by putting other elements into a known structure and scaling its cell"}, "ground_state": {"method": "r²SCAN", "program": "dft", "energy_above_hull_meV_per_atom": 0, "magnetic_order": "none"}, "notes_on_the_results": {"notes": ["By Löwdin's projections, Al1's p orbital along the axis of Vzz holds 0.77 electrons, and the two across it 0.71 each on average; Al2's p orbital along the axis of Vzz holds 0.71 electrons, and the two across it 0.74 each on average; Al3's p orbital along the axis of Vzz holds 0.73 electrons, and the two across it 0.72 each on average. These counts move charge from anions to cations, so they compare only between sites with like neighbours, and to about 0.03 electron. In our tests an imbalance of under 0.2 electron followed the gradient poorly.", "At Nb, Ru1 and Ru2, a coarser mesh of k-points may change the gradient by up to a quarter, or by 0.04 × 10²¹ V/m² where it is small.", "Where the asymmetry is near 1, Vzz's sign and axis say little."]}, "run_times": {"this_property": ["r²SCAN single point with electric field gradients (12 atoms, 1,152 k-points): 11 s on 16 vCPUs (AMD EPYC).", "r²SCAN single point with electric field gradients (12 atoms, 540 k-points): 17 s on 4 vCPUs (AMD EPYC).", "r²SCAN single point (12 atoms, 540 k-points): 33 s on 4 vCPUs (Intel Xeon).", "Together these used 6.3 vCPU-minutes."]}}